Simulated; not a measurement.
{"formula": "EuF3", "space_group": "Pnma", "property": "magnetic order and moments", "units": {"net spin moment": "μB per formula unit", "spin moment of Eu": "μB"}, "notes": ["An atom's calculated moment is the spin within a sphere whose radius is about 0.4 of its shortest bond. That isn't what is measured: in an ionic crystal it leaves out part of the ion's spin, a tenth in one test. So no difference from a measured moment is worked out.", "The measured volume is a single paper's, mostly at room temperature, and other papers' can differ from it by 1 or 2%.", "A ground state's magnetic order is among collinear orders.", "A ground state's net spin moment is of the spins alone.", "A ground state's spin moment of Eu is of the spin within an atomic sphere.", "A hybrid's magnetic order is among a few collinear orders from r²SCAN's search.", "The starting structure is a measured one from the Crystallography Open Database, with 16 atoms in the primitive cell.", "Each ground state has the lowest of a few collinear magnetic orders, which needn't be the real crystal's.", "A method without structure_from relaxed the crystal itself. Its time sums all of its runs on this crystal, with any search of magnetic orders. A method with structure_from starts from that ground state, whose runs its time leaves out, and so does one with relaxed_again_from, which then relaxes the crystal by its own method. Runs on elements and free atoms, which many crystals share, are mostly left out too. Machines differ, so like runs' times can differ severalfold. K-points are counted before symmetry."], "notes_on_several_methods": [{"methods": ["LDA", "AM05", "BLYP", "PBE", "PBEsol", "revPBE", "RPBE", "BEEF-vdW", "optB86b-vdW", "optB88-vdW", "PBE+D3", "rev-vdW-DF2", "revPBE+D3", "rVV10", "vdW-DF-cx", "vdW-DF3-opt2"], "note": "The ground state's runs didn't search the filling of the open d or f shell, so a state of lower energy, perhaps with a gap, may have been missed."}], "calculated": {"the local density approximation": [{"method": "LDA", "program": "our DFT code", "values": {"magnetic order": "ferromagnetic", "net spin moment": 6.0, "spin moment of Eu": 5.88}, "volume_above_measured_percent": -5.6, "vCPU_hours": 1.8, "longest_run": "Our DFT code, LDA single point (32 atoms, 224 k-points, spin-polarised): 72 s on 16 vCPUs (Intel Xeon)"}], "GGAs": [{"method": "AM05", "program": "VASP 6.6.1", "values": {"magnetic order": "ferromagnetic", "net spin moment": 6.0, "spin moment of Eu": 5.94}, "volume_above_measured_percent": 0.0}, {"method": "BLYP", "program": "our DFT code", "qualified_as": {"magnetic order": "undecided"}, "values": {"magnetic order": "ferromagnetic", "net spin moment": 6.0, "spin moment of Eu": 5.87}, "volume_above_measured_percent": 13.4, "vCPU_hours": 12, "longest_run": "Our DFT code, BLYP relaxation (16 atoms, 200 k-points, spin-polarised, 23 steps): 12 min on 16 vCPUs (AMD EPYC)"}, {"method": "PBE", "program": "VASP 6.6.1", "values": {"magnetic order": "ferromagnetic", "net spin moment": 6.0, "spin moment of Eu": 5.95}, "volume_above_measured_percent": 3.8}, {"method": "PBE", "program": "our DFT code", "values": {"magnetic order": "ferromagnetic", "net spin moment": 6.0, "spin moment of Eu": 5.94}, "volume_above_measured_percent": 3.7, "vCPU_hours": 2.2, "longest_run": "Our DFT code, PBE relaxation (64 atoms, 48 k-points, spin-polarised, 9 steps): 85 s on 16 vCPUs (AMD EPYC)"}, {"method": "PBEsol", "program": "our DFT code", "values": {"magnetic order": "ferromagnetic", "net spin moment": 6.0, "spin moment of Eu": 5.91}, "volume_above_measured_percent": -1.4, "vCPU_hours": 1.5, "longest_run": "Our DFT code, PBEsol single point (64 atoms, 108 k-points, spin-polarised): 47 s on 16 vCPUs (AMD EPYC)"}, {"method": "PBEsol", "program": "VASP 6.6.1", "values": {"magnetic order": "ferromagnetic", "net spin moment": 6.0, "spin moment of Eu": 5.92}, "volume_above_measured_percent": -1.4}, {"method": "revPBE", "program": "our DFT code", "qualified_as": {"magnetic order": "undecided"}, "caution": "Some of these results are doubtful; see the notes after them.", "values": {"magnetic order": "ferromagnetic", "net spin moment": 6.0, "spin moment of Eu": 5.89}, "volume_above_measured_percent": 15.3, "vCPU_hours": 3.8, "longest_run": "Our DFT code, revPBE single point (16 atoms, 72 k-points, spin-polarised, light settings): 2.1 min on 4 vCPUs (AMD EPYC)", "notes_on_the_results": {"notes": ["Its relaxation moved far from the starting structure, so its bonding may differ from the real crystal's.", "Another order, which lay 2.0 meV per Eu below parallel spins in the rougher runs, has no final run on this state's structure. So their lead may be smaller, and none is counted."]}}, {"method": "RPBE", "program": "our DFT code", "caution": "Some of these results are doubtful; see the notes after them.", "values": {"magnetic order": "ferromagnetic", "net spin moment": 6.0, "spin moment of Eu": 5.89}, "volume_above_measured_percent": 17.0, "vCPU_hours": 5.8, "longest_run": "Our DFT code, RPBE relaxation (32 atoms, 192 k-points, spin-polarised, 5 steps): 5.0 min on 16 vCPUs (Intel Xeon)", "notes_on_the_results": {"notes": ["Its relaxation moved far from the starting structure, so its bonding may differ from the real crystal's."]}}], "GGAs with dispersion forces": [{"method": "BEEF-vdW", "program": "VASP 6.6.1", "qualified_as": {"net spin moment": "in its own antiferromagnetic order"}, "values": {"magnetic order": "antiferromagnetic", "net spin moment": 0.0, "spin moment of Eu": 5.96}, "volume_above_measured_percent": 13.3}, {"method": "optB86b-vdW", "program": "VASP 6.6.1", "values": {"magnetic order": "ferromagnetic", "net spin moment": 6.0, "spin moment of Eu": 5.94}, "volume_above_measured_percent": 0.6}, {"method": "optB88-vdW", "program": "VASP 6.6.1", "values": {"magnetic order": "ferromagnetic", "net spin moment": 6.0, "spin moment of Eu": 5.94}, "volume_above_measured_percent": 1.5}, {"method": "PBE+D3", "program": "our DFT code", "values": {"magnetic order": "ferromagnetic", "net spin moment": 6.0, "spin moment of Eu": 5.93}, "volume_above_measured_percent": 1.8, "vCPU_hours": 3.6, "longest_run": "Our DFT code, PBE+D3 relaxation (64 atoms, 48 k-points, spin-polarised, 9 steps): 3.9 min on 16 vCPUs (Intel Xeon)"}, {"method": "rev-vdW-DF2", "program": "VASP 6.6.1", "values": {"magnetic order": "ferromagnetic", "net spin moment": 6.0, "spin moment of Eu": 5.94}, "volume_above_measured_percent": 1.0}, {"method": "revPBE+D3", "program": "our DFT code", "values": {"magnetic order": "ferromagnetic", "net spin moment": 6.0, "spin moment of Eu": 5.94}, "volume_above_measured_percent": 3.7, "vCPU_hours": 2.6, "longest_run": "Our DFT code, revPBE+D3 relaxation (32 atoms, 90 k-points, spin-polarised, 8 steps): 83 s on 16 vCPUs (AMD EPYC)"}, {"method": "rVV10", "program": "VASP 6.6.1", "qualified_as": {"magnetic order": "undecided"}, "values": {"magnetic order": "ferromagnetic", "net spin moment": 6.0, "spin moment of Eu": 5.9}, "volume_above_measured_percent": 2.6}, {"method": "vdW-DF-cx", "program": "VASP 6.6.1", "values": {"magnetic order": "ferromagnetic", "net spin moment": 6.0, "spin moment of Eu": 5.94}, "volume_above_measured_percent": -0.2}, {"method": "vdW-DF2", "program": "VASP 6.6.1", "values": {"magnetic order": "ferromagnetic", "net spin moment": 6.0, "spin moment of Eu": 5.93}, "volume_above_measured_percent": 7.8}, {"method": "vdW-DF3-opt2", "program": "VASP 6.6.1", "values": {"magnetic order": "ferromagnetic", "net spin moment": 6.0, "spin moment of Eu": 5.94}, "volume_above_measured_percent": 0.4}], "meta-GGAs": [{"method": "LAK", "program": "VASP 6.6.1", "qualified_as": {"magnetic order": "undecided", "net spin moment": "in its own antiferromagnetic order"}, "caution": "Some of these results are doubtful; see the notes after them.", "values": {"magnetic order": "antiferromagnetic", "net spin moment": 0.0, "spin moment of Eu": 5.96}, "volume_above_measured_percent": 1.7, "notes_on_the_results": {"notes": ["In our runs on such 4f spins, the parallel order and the best opposed one mostly lie within a few meV, so a difference this large probably comes from another filling of the 4f orbitals. It isn't counted as a coupling of the spins, and the order is in doubt."]}}, {"method": "r²SCAN", "program": "our DFT code", "qualified_as": {"magnetic order": "undecided"}, "values": {"magnetic order": "ferromagnetic", "net spin moment": 6.0, "spin moment of Eu": 5.91}, "volume_above_measured_percent": -0.1, "vCPU_hours": 3.3, "longest_run": "Our DFT code, r²SCAN relaxation (16 atoms, 90 k-points, spin-polarised, 7 steps): 88 s on 16 vCPUs (AMD EPYC)"}, {"method": "r²SCAN", "program": "ABINIT 10.8.3", "qualified_as": {"magnetic order": "undecided"}, "values": {"magnetic order": "ferromagnetic", "net spin moment": 6.0, "spin moment of Eu": 5.82}, "volume_above_measured_percent": 1.8}, {"method": "r²SCAN+D3", "program": "our DFT code", "qualified_as": {"magnetic order": "undecided"}, "values": {"magnetic order": "ferromagnetic", "net spin moment": 6.0, "spin moment of Eu": 5.9}, "volume_above_measured_percent": -0.9, "vCPU_hours": 2.5, "longest_run": "Our DFT code, r²SCAN+D3 relaxation (32 atoms, 90 k-points, spin-polarised, 2 steps): 2.2 min on 16 vCPUs (AMD EPYC)"}, {"method": "r²SCAN+D4", "program": "our DFT code", "qualified_as": {"magnetic order": "undecided"}, "values": {"magnetic order": "ferromagnetic", "net spin moment": 6.0, "spin moment of Eu": 5.9}, "volume_above_measured_percent": -0.7, "vCPU_hours": 3.1, "longest_run": "Our DFT code, r²SCAN+D4 relaxation (32 atoms, 90 k-points, spin-polarised, 3 steps): 2.6 min on 16 vCPUs (Intel Xeon)"}, {"method": "r²SCAN+rVV10", "program": "our DFT code", "qualified_as": {"magnetic order": "undecided"}, "values": {"magnetic order": "ferromagnetic", "net spin moment": 6.0, "spin moment of Eu": 5.9}, "volume_above_measured_percent": -1.4, "vCPU_hours": 4.8, "longest_run": "Our DFT code, r²SCAN+rVV10 relaxation (16 atoms, 90 k-points, spin-polarised, 7 steps): 2.7 min on 16 vCPUs (AMD EPYC)"}], "hybrid functionals": [{"method": "B3LYP", "program": "our DFT code", "qualified_as": {"magnetic order": "undecided"}, "values": {"magnetic order": "ferromagnetic", "net spin moment": 6.0, "spin moment of Eu": 5.89}, "volume_above_measured_percent": 3.4, "vCPU_hours": 25, "longest_run": "Our DFT code, B3LYP single point (32 atoms, 3×3×3 k-mesh, spin-polarised): 15 min on 32 vCPUs (AMD EPYC)"}, {"method": "HSE06", "program": "our DFT code", "qualified_as": {"magnetic order": "undecided"}, "values": {"magnetic order": "ferromagnetic", "net spin moment": 6.0, "spin moment of Eu": 5.89}, "volume_above_measured_percent": 0.8, "vCPU_hours": 27, "longest_run": "Our DFT code, HSE06 single point (32 atoms, 3×3×3 k-mesh, spin-polarised): 18 min on 32 vCPUs (AMD EPYC)"}, {"method": "HSE06+D3", "program": "our DFT code", "qualified_as": {"magnetic order": "undecided"}, "values": {"magnetic order": "ferromagnetic", "net spin moment": 6.0, "spin moment of Eu": 5.88}, "volume_above_measured_percent": -1.2, "vCPU_hours": 26, "longest_run": "Our DFT code, HSE06+D3 single point (32 atoms, 3×3×3 k-mesh, spin-polarised): 15 min on 32 vCPUs (AMD EPYC)"}, {"method": "HSEsol", "program": "our DFT code", "qualified_as": {"magnetic order": "undecided"}, "values": {"magnetic order": "ferromagnetic", "net spin moment": 6.0, "spin moment of Eu": 5.88}, "volume_above_measured_percent": -2.6, "vCPU_hours": 110, "longest_run": "Our DFT code, HSEsol relaxation (32 atoms, 3×3×3 k-mesh, spin-polarised, 5 steps): 82 min on 32 vCPUs (AMD EPYC)"}, {"method": "PBE0", "program": "our DFT code", "qualified_as": {"magnetic order": "undecided"}, "values": {"magnetic order": "ferromagnetic", "net spin moment": 6.0, "spin moment of Eu": 5.89}, "volume_above_measured_percent": 0.7, "vCPU_hours": 26, "longest_run": "Our DFT code, PBE0 single point (32 atoms, 3×3×3 k-mesh, spin-polarised): 18 min on 32 vCPUs (AMD EPYC)"}, {"method": "r²SCAN0", "program": "our DFT code", "qualified_as": {"magnetic order": "undecided"}, "values": {"magnetic order": "ferromagnetic", "net spin moment": 6.0, "spin moment of Eu": 5.91}, "volume_above_measured_percent": -1.2, "vCPU_hours": 24, "longest_run": "Our DFT code, r²SCAN0 single point (32 atoms, 3×3×3 k-mesh, spin-polarised): 15 min on 32 vCPUs (AMD EPYC)"}, {"method": "r²SCANh", "program": "our DFT code", "qualified_as": {"magnetic order": "undecided"}, "values": {"magnetic order": "ferromagnetic", "net spin moment": 6.0, "spin moment of Eu": 5.9}, "volume_above_measured_percent": -0.6, "vCPU_hours": 18, "longest_run": "Our DFT code, r²SCANh single point (32 atoms, 3×3×3 k-mesh, spin-polarised): 10 min on 32 vCPUs (AMD EPYC)"}]}, "without_a_value": [{"methods": ["SCAN in VASP"], "why": "Our set-up doesn't run it."}, {"methods": ["r²SCAN in VASP"], "why": "It gave no result. It was stopped before it finished."}, {"methods": ["revTPSS in VASP"], "why": "Our set-up doesn't run it."}, {"methods": ["MS2 in VASP"], "why": "Our set-up doesn't run it."}, {"methods": ["r²SCAN-L in VASP"], "why": "Our set-up doesn't run it."}, {"methods": ["OFR2 in VASP"], "why": "Our set-up doesn't run it."}]}